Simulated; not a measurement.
{"formula": "In3GaN4", "space_group": "Cm", "property": "Bader charges", "method": {"name": "r²SCAN, with Bader's analysis of the density", "program": "our DFT code", "known_error": "In our tests on over 100 crystals, our DFT code's and VASP's mean charges of an element differed by 0.01 e in the median, and by about 0.3 e at most, in perchlorates, where our DFT code's match a calculation with all the electrons."}, "notes": ["A Bader charge is not an oxidation state: in a salt it's usually smaller, and in an alloy it also counts how the atoms share the space.", "Our own script averages the atoms' charges, and gives any maximum of the density on a bond between two like atoms of a non-metal or metalloid to those atoms."], "caution": "The crystal's structure or ground state is in some doubt; see the notes after the results.", "structure": {"cell": {"a": 12.681, "b": 3.449, "c": 5.992, "beta": 117.93}, "sites": [["In", "2a", 0, 0, 0], ["In", "2a", 0.2441, 0, 0.9068], ["In", "2a", 0.4888, 0, 0.4893], ["Ga", "2a", 0.7457, 0, 0.4176], ["N", "2a", 0.1947, 0, 0.2137], ["N", "2a", 0.4337, 0, 0.0975], ["N", "2a", 0.6827, 0, 0.6624], ["N", "2a", 0.9213, 0, 0.5933]], "relaxed_in": "r²SCAN", "starting_structure": "an ordered model of a disordered alloy, made by putting other elements into a structure from the Materials Project or the Crystallography Open Database and relaxing it with the learned potential PET-OMat"}, "values": {"mean_charges_e": {"In": 1.55, "Ga": 1.63, "N": -1.57}, "mean_basin_volumes_Å3": {"In": 15.1, "Ga": 10.3, "N": 15.0}}, "ground_state": {"method": "r²SCAN", "program": "our DFT code", "energy_above_hull_meV_per_atom": 47, "magnetic_order": "none"}, "notes_on_the_results": {"notes": ["The remaining notes are on the crystal's structure and ground state.", "Another structure of this formula, one from the Materials Project in space group P6_3mc, lies 26 meV per atom below the crystal.", "In r²SCAN, a gap as narrow as this crystal's is often half the real one, or less."]}, "run_times": {"this_property": ["Our DFT code, r²SCAN single point with Bader charges (8 atoms, 384 k-points): 24 s on 4 vCPUs (AMD EPYC)."]}}